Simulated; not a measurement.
{"material": "amorphous SiO₂/largely crystalline HfO₂ with an oxide layer of 75% Zr and 25% Pm", "family": "dipole layers between amorphous silica and largely crystalline hafnia", "design": {"dopant": "Zr", "codopant": "Pm", "share": 25}, "added_cations_1e14_per_cm2": {"Pm": 1.81, "Zr": 5.44}, "method": "Learned potentials made this structure. NEP89 quenched the two films, and PET-MAD relaxed them, and then, with every mass set to 25 u, melted the middle of the stack at 5000 K, held it at 3200 K for 4.5 ps, cooled it to 1400 K in 9 ps and then to 100 K, and relaxed it. r²SCAN in our DFT code at 500 eV (PAW, Γ point, dipole correction) then relaxed it for up to 12 steps, towards 0.12 eV/Å. Atoms tagged 0 stayed where the potentials put them, and those tagged 2 moved as one body. The undoped stacks' and crystalline oxides' values were calculated beforehand in our DFT code, with the same PAW files. A threshold shift is the vacuum step of a blank, which is the same stack with a layer of HfO₂, less this stack's. The learned potential is poor for open 4f shells, so it melted La in place of Pm, and only the DFT relaxation tells the two apart. There Pm is trivalent, with its 4f electrons held in the core, so their levels are left out of the gap.", "check_against_measurements": "This method missed its check: for six elements, differences between mean shifts were 0.32 V off, where 0.25 was allowed and predicting no change gives 0.44. That supports a large change's direction, and not its size. The other quantities are unchecked. No measured shift was compared for Pm. No measured shift was compared for Zr.", "limits": "There is no silicon channel, gate metal or fixed charge, and the layer was put at the interface by hand. The potentials have no explicit long-range electrostatics. PET-MAD's energies favour large dipoles more than r²SCAN's do, so it probably exaggerates differences between layers. The slab's free faces can set its gap. The melt's height is fixed by an assumed volume for each oxide, which the added thickness mostly repeats.", "note": "This is one small glass. Its step scatters from glass to glass by 0.6 to 1.2 V, depending on the layer, so only the mean of many is a prediction. A state's shares are as our DFT code divides it among the atoms, and another division would give other shares.", "caution": "Some of these results are doubtful; see the notes after them.", "zero_of_the_shifts": "The blank only adds HfO₂ to HfO₂, which should shift nothing, yet its vacuum step lies 0.26 ± 0.05 V from that of the stack with no layer, for an unknown cause. So the zero of these shifts is unsure by about that much, and those from the blank were mostly more negative than the measured ones. This layer's mean shift is negative from the blank and positive from the stack with no layer, so the calculation doesn't show which way it moves a threshold.", "threshold_shift_of_all_cells_V": {"mean": -0.224, "standard_error": 0.069, "cells": 126, "mean_from_the_stack_with_no_layer": 0.037}, "r2SCAN": {"vacuum_step_hafnia_less_silica_eV": -1.467, "slab_gap_eV": 4.298, "highest_filled_state_shares": {"O": 0.94, "Si": 0.04, "Hf": 0.0, "Zr": 0.0, "Pm": 0.02}, "lowest_empty_state_shares": {"O": 0.35, "Si": 0.01, "Hf": 0.29, "Zr": 0.35, "Pm": 0.0}, "threshold_shift_V": 0.045, "largest_force_left_eV_per_angstrom": 0.074, "dopants": {"Pm": {"effective_coordination_number": 5.24, "oxygen_bond_angstrom": 2.355, "share_of_its_oxygens_on_Si": 0.67, "share_of_its_oxygens_on_Hf": 0.44}, "Zr": {"effective_coordination_number": 5.59, "oxygen_bond_angstrom": 2.104, "share_of_its_oxygens_on_Si": 0.3, "share_of_its_oxygens_on_Hf": 0.67}}, "Si_O_Si_bridges": 42, "oxygens_on_one_Si": 12, "O_O_bonds": 0}, "structure_from_the_learned_potentials": {"cell_angstrom": [10.5, 10.5, 29.0], "elements": "O O Si O O O O O O Si Si O Si Si Si O O O Si O O O Si O O O Si Si O O Si O O O Si O Si O O Si O O O O O Si O Si O Si Si O O Si Si Si O O O O O Si O O O O Si Si O O O O Hf Hf O Hf O O Hf O Hf O O Hf Hf O Hf O Hf O O O O O O Hf O O O O O Hf O Hf O O Hf Hf O O Hf O O O O O O O O O Hf O O O O Hf O O Hf Hf Hf O O Hf O Hf Hf O O O O O Hf O O Zr O O Zr O O O O Pm Zr O Zr Zr O O Zr O O O O O Pm", "tags": "10000100011111010100010000011110100100011101110110011100100100010010101011121212111122212122221111112211112121212221212212112212111122222222112211111111111111111111111", "positions_angstrom": [[5.064, 4.261, 10.069], [2.27, 1.735, 8.317], [4.449, 5.534, 6.119], [8.019, 7.15, 5.126], [8.524, 3.012, 6.351], [9.923, 5.342, 10.278], [5.318, 6.712, 5.378], [0.569, 9.319, 8.567], [6.514, 10.289, 7.617], [2.862, 0.748, 9.54], [1.345, 9.459, 15.083], [5.973, 8.876, 9.798], [0.576, 1.468, 11.53], [2.5, 2.788, 13.463], [6.81, 8.898, 8.434], [8.238, 3.405, 13.391], [5.598, 1.404, 5.754], [8.358, 9.016, 9.058], [6.651, 0.181, 6.019], [6.735, 7.722, 7.324], [9.37, 0.597, 7.77], [3.673, 2.76, 12.335], [8.494, 4.187, 7.464], [1.124, 5.967, 8.242], [9.398, 8.479, 6.817], [2.342, 7.92, 7.095], [1.857, 1.486, 6.729], [9.592, 3.775, 10.095], [4.19, 1.056, 10.468], [3.959, 5.713, 12.203], [7.247, 3.327, 12.081], [7.057, 4.287, 8.164], [2.038, 4.367, 13.394], [2.818, 5.676, 6.025], [5.484, 4.293, 8.509], [1.503, 6.688, 13.092], [4.62, 2.615, 6.252], [8.17, 0.663, 5.582], [8.886, 5.684, 7.047], [6.29, 8.046, 11.164], [1.204, 9.561, 13.523], [5.901, 6.563, 10.648], [1.88, 10.378, 6.497], [5.442, 8.528, 12.453], [0.214, 2.824, 10.733], [0.812, 6.112, 9.849], [4.791, 5.529, 7.714], [2.35, 5.567, 12.271], [4.675, 0.627, 13.301], [1.972, 9.331, 7.73], [1.638, 6.504, 6.776], [8.154, 3.447, 10.758], [1.187, 1.946, 12.991], [5.234, 5.284, 11.323], [9.27, 1.555, 6.447], [6.573, 7.714, 5.704], [0.704, 7.58, 10.411], [0.367, 1.914, 6.17], [4.869, 4.063, 5.519], [6.275, 2.043, 11.885], [4.868, 2.918, 7.853], [9.285, 6.987, 6.165], [3.149, 9.836, 8.722], [6.295, 4.614, 12.354], [9.59, 3.572, 8.492], [6.321, 9.27, 5.232], [4.711, 1.547, 11.954], [9.541, 9.507, 8.073], [1.662, 0.637, 10.656], [3.066, 2.214, 5.932], [1.934, 5.296, 10.739], [0.346, 6.641, 5.774], [4.686, 4.952, 19.595], [8.237, 3.935, 19.788], [9.941, 0.71, 20.296], [3.02, 0.668, 22.336], [0.926, 0.268, 18.218], [8.27, 9.759, 21.858], [4.944, 1.22, 19.216], [6.518, 7.354, 23.871], [8.226, 4.854, 14.86], [9.924, 3.07, 19.223], [9.863, 6.0, 20.255], [6.996, 2.56, 16.77], [10.019, 5.915, 22.348], [3.016, 4.541, 23.821], [8.273, 3.25, 23.444], [6.794, 4.55, 16.183], [4.771, 8.502, 23.442], [7.116, 8.489, 19.39], [1.271, 7.031, 22.055], [4.768, 1.786, 22.051], [4.77, 7.033, 22.053], [3.017, 9.791, 23.804], [1.633, 3.044, 18.212], [6.418, 9.216, 17.525], [6.874, 2.908, 18.827], [6.932, 1.35, 15.092], [2.787, 9.803, 15.834], [8.542, 9.407, 14.0], [10.018, 7.353, 23.87], [3.02, 5.914, 22.348], [2.962, 0.771, 20.007], [1.095, 1.659, 19.581], [5.088, 2.8, 16.052], [6.627, 0.614, 20.211], [6.519, 5.918, 22.345], [10.154, 9.015, 17.378], [10.023, 2.101, 23.864], [8.465, 10.225, 17.772], [8.27, 8.505, 23.442], [1.604, 4.239, 16.037], [8.275, 4.51, 21.865], [1.274, 1.785, 22.046], [1.265, 9.757, 21.857], [9.959, 5.488, 15.418], [6.522, 9.797, 23.814], [4.644, 9.612, 18.537], [4.775, 9.758, 21.858], [10.024, 4.543, 23.822], [8.352, 10.081, 19.803], [3.02, 2.098, 23.871], [6.654, 5.581, 20.057], [4.237, 3.094, 19.406], [4.765, 4.507, 21.865], [4.769, 3.25, 23.446], [8.633, 7.703, 17.19], [6.52, 4.544, 23.816], [2.778, 9.94, 17.887], [8.352, 6.94, 19.019], [1.173, 6.846, 19.598], [3.0, 5.989, 20.13], [8.268, 7.034, 22.053], [10.022, 0.666, 22.338], [6.52, 2.104, 23.867], [1.27, 8.501, 23.442], [6.52, 0.668, 22.339], [3.022, 7.351, 23.874], [10.019, 9.795, 23.813], [8.271, 1.785, 22.051], [0.784, 5.854, 17.996], [9.789, 8.426, 19.411], [1.272, 3.25, 23.444], [1.27, 4.506, 21.862], [6.955, 6.536, 14.599], [3.2, 3.251, 16.874], [3.493, 6.248, 15.304], [7.774, 8.036, 11.844], [10.461, 4.137, 17.389], [5.794, 7.294, 17.39], [6.06, 0.813, 17.475], [0.131, 10.334, 15.81], [3.576, 1.282, 17.413], [9.176, 1.066, 14.32], [4.867, 0.861, 15.286], [8.947, 3.083, 16.128], [1.506, 6.089, 15.08], [6.853, 8.461, 13.894], [0.877, 7.982, 15.743], [8.606, 5.049, 18.185], [5.307, 6.02, 16.074], [5.851, 9.366, 15.509], [2.989, 2.246, 14.901], [4.312, 4.944, 17.597], [9.795, 0.592, 11.93], [1.658, 8.326, 18.361], [10.147, 8.676, 12.025]]}, "structure_after_r2SCAN": {"cell_angstrom": [10.5, 10.5, 29.0], "elements": "O O Si O O O O O O Si Si O Si Si Si O O O Si O O O Si O O O Si Si O O Si O O O Si O Si O O Si O O O O O Si O Si O Si Si O O Si Si Si O O O O O Si O O O O Si Si O O O O Hf Hf O Hf O O Hf O Hf O O Hf Hf O Hf O Hf O O O O O O Hf O O O O O Hf O Hf O O Hf Hf O O Hf O O O O O O O O O Hf O O O O Hf O O Hf Hf Hf O O Hf O Hf Hf O O O O O Hf O O Zr O O Zr O O O O Pm Zr O Zr Zr O O Zr O O O O O Pm", "tags": "10000100011111010100010000011110100100011101110110011100100100010010101011121212111122212122221111112211112121212221212212112212111122222222112211111111111111111111111", "positions_angstrom": [[5.086, 4.232, 10.068], [2.27, 1.735, 8.317], [4.449, 5.534, 6.119], [8.019, 7.15, 5.126], [8.524, 3.012, 6.351], [9.969, 5.329, 10.308], [5.318, 6.712, 5.378], [0.569, 9.319, 8.567], [6.514, 10.289, 7.617], [2.878, 0.746, 9.512], [1.466, 9.404, 14.852], [5.974, 8.786, 9.791], [0.59, 1.454, 11.49], [2.55, 2.71, 13.384], [6.81, 8.898, 8.434], [8.334, 3.19, 13.245], [5.598, 1.404, 5.754], [8.355, 9.03, 9.052], [6.651, 0.181, 6.019], [6.735, 7.722, 7.324], [9.37, 0.597, 7.77], [3.712, 2.648, 12.253], [8.494, 4.187, 7.464], [1.124, 5.967, 8.242], [9.398, 8.479, 6.817], [2.342, 7.92, 7.095], [1.857, 1.486, 6.729], [9.603, 3.779, 10.082], [4.242, 1.016, 10.365], [4.055, 5.717, 12.139], [7.277, 3.189, 11.996], [7.057, 4.287, 8.164], [2.175, 4.312, 13.316], [2.818, 5.676, 6.025], [5.484, 4.293, 8.509], [1.57, 6.62, 13.019], [4.62, 2.615, 6.252], [8.17, 0.663, 5.582], [8.886, 5.684, 7.047], [6.412, 7.964, 11.128], [1.365, 9.497, 13.293], [6.156, 6.434, 10.668], [1.88, 10.378, 6.497], [5.571, 8.37, 12.44], [0.205, 2.806, 10.713], [0.854, 6.098, 9.851], [4.791, 5.529, 7.714], [2.448, 5.529, 12.2], [4.723, 0.48, 13.156], [1.972, 9.331, 7.73], [1.638, 6.504, 6.776], [8.137, 3.45, 10.67], [1.172, 1.94, 12.955], [5.343, 5.226, 11.321], [9.27, 1.555, 6.447], [6.573, 7.714, 5.704], [0.762, 7.566, 10.397], [0.367, 1.914, 6.17], [4.869, 4.063, 5.519], [6.316, 1.921, 11.754], [4.868, 2.918, 7.853], [9.285, 6.987, 6.165], [3.149, 9.836, 8.722], [6.318, 4.451, 12.38], [9.59, 3.572, 8.492], [6.321, 9.27, 5.232], [4.752, 1.444, 11.858], [9.541, 9.507, 8.073], [1.698, 0.644, 10.64], [3.066, 2.214, 5.932], [2.008, 5.259, 10.677], [0.346, 6.641, 5.774], [4.733, 4.801, 19.32], [8.304, 3.776, 19.502], [9.973, 0.517, 20.024], [3.046, 0.438, 22.047], [0.984, 0.061, 18.0], [8.295, 9.529, 21.568], [4.999, 1.051, 18.968], [6.544, 7.124, 23.582], [8.333, 4.701, 14.647], [9.985, 2.889, 18.98], [9.872, 5.782, 19.959], [7.084, 2.358, 16.521], [10.045, 5.685, 22.058], [3.041, 4.311, 23.532], [8.299, 3.021, 23.155], [6.865, 4.34, 15.891], [4.797, 8.272, 23.153], [7.203, 8.283, 19.136], [1.297, 6.801, 21.766], [4.794, 1.556, 21.762], [4.796, 6.804, 21.764], [3.043, 9.562, 23.515], [1.672, 2.818, 17.954], [6.467, 9.044, 17.315], [6.949, 2.706, 18.584], [7.051, 1.121, 14.904], [2.91, 9.686, 15.622], [8.764, 9.274, 13.926], [10.044, 7.124, 23.581], [3.046, 5.684, 22.059], [3.013, 0.577, 19.741], [1.121, 1.477, 19.336], [5.176, 2.594, 15.847], [6.675, 0.393, 19.934], [6.545, 5.688, 22.056], [10.239, 8.896, 17.093], [10.049, 1.871, 23.575], [8.509, 10.062, 17.513], [8.296, 8.275, 23.153], [1.769, 4.138, 15.891], [8.3, 4.28, 21.576], [1.3, 1.555, 21.756], [1.291, 9.527, 21.568], [10.081, 5.288, 15.206], [6.548, 9.567, 23.525], [4.717, 9.401, 18.32], [4.801, 9.528, 21.569], [10.05, 4.313, 23.533], [8.406, 9.878, 19.532], [3.046, 1.868, 23.582], [6.688, 5.38, 19.782], [4.266, 2.937, 19.036], [4.791, 4.277, 21.576], [4.795, 3.02, 23.157], [8.752, 7.557, 16.866], [6.546, 4.314, 23.527], [2.851, 9.752, 17.702], [8.413, 6.751, 18.645], [1.189, 6.674, 19.328], [3.024, 5.788, 19.853], [8.294, 6.804, 21.764], [10.047, 0.436, 22.049], [6.545, 1.874, 23.578], [1.296, 8.271, 23.153], [6.545, 0.438, 22.05], [3.048, 7.121, 23.584], [10.045, 9.565, 23.524], [8.297, 1.555, 21.762], [0.796, 5.731, 17.705], [9.867, 8.22, 19.106], [1.298, 3.02, 23.154], [1.296, 4.276, 21.573], [7.122, 6.396, 14.413], [3.318, 3.077, 16.726], [3.593, 6.245, 15.161], [7.919, 8.067, 11.75], [10.55, 3.944, 17.124], [6.032, 7.048, 17.188], [6.111, 0.629, 17.242], [0.271, 10.308, 15.569], [3.664, 1.079, 17.205], [9.255, 0.968, 14.189], [4.888, 0.655, 15.141], [9.065, 2.873, 15.902], [1.61, 5.999, 14.985], [7.057, 8.345, 13.805], [0.955, 7.942, 15.525], [8.658, 4.843, 17.863], [5.42, 5.873, 15.824], [5.906, 9.17, 15.338], [3.034, 2.092, 14.785], [4.419, 4.81, 17.334], [9.826, 0.539, 11.869], [1.764, 8.126, 18.116], [10.229, 8.707, 11.951]]}, "notes_on_the_results": {"known_limit": "Where our DFT code holds a lanthanide's 4f shell in the core, it uses pslibrary's PAW files with an added f projector. That projector was set by agreement with VASP, so a repeat in VASP isn't wholly independent. "}, "run_times": ["melt and quench of 2 cells with the learned potential PET-MAD, 64 runs (167 atoms): 2,367 to 5,759 s each on 4 vCPUs (AMD EPYC, Intel Xeon).", "r²SCAN relaxation in our DFT code, 127 runs (167 atoms): 127 to 958 s each on 16 vCPUs (AMD EPYC, Intel Xeon).", "HSE06 single point in our DFT code, 4 runs (167 atoms): 510 to 1,216 s each on 16 vCPUs (AMD EPYC, Intel Xeon)."]}